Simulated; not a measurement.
{"formula": "Mg2ZrNbN4", "space_group": "P2/m", "property": "Bader charges", "method": {"name": "r²SCAN, with Bader's analysis of the density", "program": "our DFT code", "known_error": "In our tests on over 100 crystals, our DFT code's and VASP's mean charges of an element differed by 0.01 e in the median, and by about 0.3 e at most, in perchlorates, where our DFT code's match a calculation with all the electrons."}, "notes": ["A Bader charge is not an oxidation state: in a salt it's usually smaller, and in an alloy it also counts how the atoms share the space.", "Our own script averages the atoms' charges, and gives any maximum of the density on a bond between two like atoms of a non-metal or metalloid to those atoms.", "Electrons between the atoms, as in an electride, count as an atom's unless the density has a maximum there."], "values": {"mean_charges_e": {"Mg": 1.73, "Zr": 2.24, "Nb": 2.18, "N": -1.97}, "mean_basin_volumes_Å3": {"Mg": 4.8, "Zr": 10.3, "Nb": 10.5, "N": 14.3}}, "structure": {"cell": {"a": 5.44, "b": 3.128, "c": 5.437, "beta": 109.28}, "sites": [["Mg", "1a", 0, 0, 0], ["Mg", "1e", 0.5, 0.5, 0], ["Zr", "1f", 0, 0.5, 0.5], ["Nb", "1g", 0.5, 0, 0.5], ["N", "2m", 0.2554, 0, 0.7411], ["N", "2n", 0.2572, 0.5, 0.2577]], "relaxed_in": "r²SCAN", "starting_structure": "a calculated one from the Alexandria database"}, "ground_state": {"method": "r²SCAN", "program": "our DFT code", "energy_above_hull_meV_per_atom": 69, "magnetic_order": "none"}, "run_times": {"this_property": ["Our DFT code, r²SCAN single point with Bader charges (8 atoms, 960 k-points): 10 s on 16 vCPUs (AMD EPYC)."]}}